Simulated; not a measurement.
{"formula": "NaLuTe2", "space_group": "R-3m", "property": "band gap", "method": {"name": "HSE06, without phonons or spin–orbit coupling, but for the values that name the coupling", "program": "dft", "known_error": "In our tests on 150 semiconductors to which it gave 1 to 4 eV, HSE06 missed the measured gap by 0.3 eV on average, and was up to about 1 eV too narrow in ionic ones."}, "notes": ["The change that spin–orbit coupling makes to the gap is from HSE06 made self-consistent with it.", "In our tests on 16 gaps under 4 eV, HSE06 with the coupling was 0.2 eV narrower than measured on average, and it can be 1 eV narrower in an ionic crystal.", "Coordinates of k are in the reciprocal axes of the conventional cell."], "values": {"band_gap_eV": 1.88, "gap_type": "indirect", "valence_top_at": "Γ", "conduction_bottom_at": "zone-boundary point k = (0, 0.5, 1)", "least_direct_gap_eV": 3.22, "least_direct_gap_at": "Γ", "band_gap_with_spin_orbit_eV": 1.54, "least_direct_gap_with_spin_orbit_eV": 2.79}, "structure": {"cell": {"a": 4.321, "c": 22.287}, "sites": [["Na", "3a", 0, 0, 0], ["Lu", "3b", 0, 0, 0.5], ["Te", "6c", 0, 0, 0.2435]], "relaxed_in": "r²SCAN+rVV10", "starting_structure": "a calculated one, made by putting other elements into a structure from the Materials Project or the Crystallography Open Database and relaxing it with the learned potential PET-OMat"}, "ground_state": {"method": "r²SCAN+rVV10", "program": "dft", "energy_above_hull_meV_per_atom": 0, "band_gap_eV": 1.51, "band_gap_with_spin_orbit_eV": 1.2, "magnetic_order": "none"}, "run_times": {"this_property": ["HSE06 single point with band energies (4 atoms, 81 k-points, bands at 4 k-points): 13 s on 16 vCPUs (Intel Xeon).", "HSE06 single point (4 atoms, 32 k-points): 4 s on 16 vCPUs (AMD EPYC 9R45).", "HSE06+SOC single point (4 atoms, 32 k-points): 14 s on 16 vCPUs (AMD EPYC).", "Together these used 8.3 vCPU-minutes."]}}